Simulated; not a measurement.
{"formula": "Y3Zn7Ga4", "space_group": "C2/m", "property": "electric field gradients and quadrupole couplings", "method": {"name": "r²SCAN", "program": "dft", "known_error": "In our tests on 74 crystals, 83 quadrupole couplings of various elements lay typically 10% from the measured ones, and within 25% four times in five, though small ones can be far off."}, "notes": ["The gradients are for atoms at rest. Vzz is the tensor's principal value of largest size. A coupling is the size of eQVzz/h, for the isotope's tabulated quadrupole moment Q (Stone, IAEA, INDC(NDS)-0833, 2021). A site's number counts its element's sites in the structure's order."], "caution": "Some of these results are doubtful; see the notes after them.", "values": {"sites": {"Y1": {"Vzz_1e21_V_per_m2": -3.42, "asymmetry": 0.81}, "Y2": {"Vzz_1e21_V_per_m2": 2.21, "asymmetry": 0.92}, "Zn1": {"Vzz_1e21_V_per_m2": -1.68, "asymmetry": 0.26, "isotope": "67Zn", "quadrupole_coupling_size_MHz": 4.97, "highest_NQR_line_MHz": 1.47}, "Zn2": {"Vzz_1e21_V_per_m2": -3.91, "asymmetry": 0.93, "isotope": "67Zn", "quadrupole_coupling_size_MHz": 11.5, "highest_NQR_line_MHz": 3.09}, "Zn3": {"Vzz_1e21_V_per_m2": 1.47, "asymmetry": 0.71, "isotope": "67Zn", "quadrupole_coupling_size_MHz": 4.34, "highest_NQR_line_MHz": 1.21}, "Zn4": {"Vzz_1e21_V_per_m2": -2.11, "asymmetry": 0.79, "isotope": "67Zn", "quadrupole_coupling_size_MHz": 6.23, "highest_NQR_line_MHz": 1.71}, "Ga1": {"Vzz_1e21_V_per_m2": 7.66, "asymmetry": 0.9, "Vzz_axis": "at 77° to its shortest bond (to Zn)", "isotope": "69Ga", "quadrupole_coupling_size_MHz": 31.7, "highest_NQR_line_MHz": 17.8}, "Ga2": {"Vzz_1e21_V_per_m2": -2.4, "asymmetry": 0.85, "Vzz_axis": "along b", "isotope": "69Ga", "quadrupole_coupling_size_MHz": 9.93, "highest_NQR_line_MHz": 5.53}}}, "structure": {"cell": {"a": 15.62, "b": 4.21, "c": 9.422, "beta": 126.86}, "sites": [["Y", "2a", 0, 0, 0], ["Y", "4i", 0.3015, 0, 0.3013], ["Zn", "2c", 0, 0, 0.5], ["Zn", "4i", 0.1445, 0, 0.4225], ["Zn", "4i", 0.3434, 0, 0.9805], ["Zn", "4i", 0.4981, 0, 0.6914], ["Ga", "4i", 0.1402, 0, 0.86], ["Ga", "4i", 0.3451, 0, 0.7167]], "relaxed_in": "r²SCAN", "starting_structure": "a calculated one from the Alexandria database"}, "ground_state": {"method": "r²SCAN", "program": "dft", "energy_above_hull_meV_per_atom": 18, "magnetic_order": "none"}, "notes_on_the_results": {"notes": ["At Ga2, a coarser mesh of k-points changes the gradient by 5%.", "By Löwdin's projections, Ga1's p orbital along the axis of Vzz holds 0.94 electrons, and the two across it 1.09 each on average; Ga2's p orbital along the axis of Vzz holds 1.09 electrons, and the two across it 1.07 each on average. These counts move charge from anions to cations, so they compare only between sites with like neighbours, and to about 0.03 electron. In our tests an imbalance of under 0.2 electron followed the gradient poorly.", "At Y1, Y2, Zn1, Zn2, Zn3 and Zn4, a coarser mesh of k-points may change the gradient by up to a quarter, or by 0.04 × 10²¹ V/m² where it is small.", "Where the asymmetry is near 1, Vzz's sign and axis say little."]}, "run_times": {"this_property": ["r²SCAN single point with electric field gradients, 2 runs (14 atoms): 17 s (400 k-points) and 38 s (768 k-points) on 16 vCPUs (AMD EPYC).", "r²SCAN single point (14 atoms, 400 k-points): 29 s on 16 vCPUs (AMD EPYC).", "Together these used 22 vCPU-minutes."]}}